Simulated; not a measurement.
{"fragment": "P", "formula": "P", "face": "Mo(110)", "about": "Part of a network of reactions for the thermal atomic layer deposition of Mo on itself. The slab was cut from the crystal at rev-vdW-DF2's lattice (a = 3.149 Å), and is 6.7 Å thick, with its lowest 50% of atoms held. In rev-vdW-DF2's tests of this slab with Cl, CO and an adatom, a finer k-mesh than the energies' moved an energy of adsorption by up to 0.03 eV (1.5%), a wider cell (where the site was the same) by 0.02 eV (0.8%), and more held layers by 0.02 eV (0.9%), where the percentages are of those energies' mean size. ", "method": "Plane-wave PAW DFT. rev-vdW-DF2 made the structures and vibrations, from starts that learned potentials proposed, and r²SCAN+rVV10, optB88-vdW and RPBE are single points on those structures. optB88-vdW is close kin to rev-vdW-DF2, so their agreement shows little, and RPBE has no dispersion, so it binds large fragments too weakly. A star marks what is adsorbed. Each fragment is alone in its cell on a clean face, where a film that grows is crowded and rough. Energies are electronic, with no zero-point energy unless they say so. The slab is Mo64, with its lowest 32 atoms held, in a cell of 1.12 nm² by 22.5 Å, with a dipole correction. Its k-mesh is 2×2 shifted for structures and 3×3 for energies, which are extrapolated from a Gaussian smearing of 0.2 eV. Each energy had a search for lower electronic states. rev-vdW-DF2's also tested for a magnet, and the other methods have spin only where it found one. Free molecules and solids were relaxed in rev-vdW-DF2 too, in cells and meshes of their own, and each method has one cutoff for them and the slab. Atoms count as bonded within 1.22 times the sum of their covalent radii plus 0.1 Å, and hollows of different stacking aren't told apart. Wavenumbers are with the slab held still, so by the reduced mass the stretch of a bond to one of its atoms is too low, by up to about half where that atom is much the lighter.", "search": "The learned potential PET-MAD relaxed 32 starts, which were made by docking it at random sites. Another learned potential relaxed 48 more starts. DFT relaxed 1 of the proposed structures.", "known_errors": ["Against 9 binding energies of H, O and small molecules on Ru, Rh and Ir, derived from measurements, the mean absolute error was 0.33 eV (29% of the mean size) in rev-vdW-DF2, 0.49 (43%) in r²SCAN+rVV10, 0.33 (29%) in optB88-vdW and 0.29 (25%) in RPBE. In rev-vdW-DF2, all of them were too strong. RPBE's error is mostly that of NH₃ and two alkanes, which it binds too weakly or not at all. In rev-vdW-DF2, 7 differences between them of over 0.2 eV (0.61 on average) were 25% off, and 100% had the right sign. So rev-vdW-DF2 missed our pass mark (0.2 eV and 25%, with differences under 50% off and 85% right in sign). Trends between faces are barely tested. No measured case had a halogen, a precursor or a large ligand, or was on Mo or a compound.", "No measured case had B, Si, P, a bare cluster or a C–C scission, and the error in an energy of formation grows with each atom.", "A random 75 early fragments were searched again, about three times as hard and from another seed. In rev-vdW-DF2 that found a state over 0.1 eV lower (3% of a mean formation energy) in 6 of them, by at most 0.8 eV. The larger ones among them had had about 50 to 65 starts on PET-MAD, where later ones have 112."], "formation_energy_eV": {"reaction": "PH3(g) → P* + 1.5 H2(g)", "rev-vdW-DF2": -2.44, "r²SCAN+rVV10": -2.59, "optB88-vdW": -2.38, "RPBE": -2.07, "range": "0.52 eV, 22% of their mean size (0.21 eV without RPBE)", "signs": "agree"}, "in_rev-vdW-DF2": {"bonded": "P to 4 Mo", "bonds_to_the_slab_Å": {"P1–Mo(s)": [2.38, 2.38, 2.74, 2.74]}, "bader_charge_e": -0.74, "work_function_eV": {"clean": 4.84, "with_it": 4.95}, "d_band_centre_of_the_bonded_atoms_when_clean_eV": -0.21, "largest_move_of_a_slab_atom_Å": 0.11, "wavenumbers_cm-1": "126 268 322", "structure_Å": "P1 0.00 0.00 1.71; Mo(s) -0.97 -1.38 0.02; Mo(s) -1.79 1.27 0.08; Mo(s) 1.80 -1.27 0.08; Mo(s) 0.97 1.37 0.02"}, "run_times": ["a search for a fragment's poses with the learned potential PET-MAD (65 atoms): 48 s on 16 vCPUs (AMD EPYC).", "relaxations with a learned potential, and not DFT (65 atoms): 2 s on one shared H100.", "rev-vdW-DF2 relaxation of a slab, 2 runs (64 to 65 atoms): 29 to 74 s each on 16 vCPUs (AMD EPYC).", "rev-vdW-DF2 single point on a slab, with a search for lower electronic states, 3 runs (64 to 65 atoms): 19 to 310 s each on 16 vCPUs (AMD EPYC).", "r²SCAN+rVV10 single point on a slab, with a search for lower electronic states, 2 runs (64 to 65 atoms): 123 to 185 s each on 16 vCPUs (AMD EPYC).", "optB88-vdW single point on a slab, with a search for lower electronic states, 2 runs (64 to 65 atoms): 37 to 68 s each on 16 vCPUs (AMD EPYC, Intel Xeon).", "RPBE single point on a slab, with a search for lower electronic states, 2 runs (64 to 65 atoms): 32 to 45 s each on 16 vCPUs (AMD EPYC).", "rev-vdW-DF2 force constants of an adsorbate by finite differences in the DFT code (65 atoms): 105 s on 16 vCPUs (AMD EPYC)."]}